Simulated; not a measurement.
{"formula": "HoPtSn", "space_group": "P-62m", "property": "phonon spectrum", "method": {"name": "harmonic phonons by finite displacements in r²SCAN", "program": "Our DFT code for the forces and phonopy 4.13 for the interpolation, with our own scripts for the force constants and sums", "known_error": "In our tests on crystals that r²SCAN makes metals without moments, the entropy at 298 K was typically 2% from the measured one and at worst 13% too low (13 crystals), the highest optical frequency at Γ, without any longitudinal shift, typically 4% and at worst 14% (14), and the zone's boundary wasn't tested."}, "notes": ["The force constants are from frozen waves at 4 distinct wavevectors, on a superlattice that is at least 7 Å across.", "The electrons are smeared by 0.15 eV, which weakens any anomaly that comes from the Fermi surface.", "On a superlattice under 10 Å across the displacements may be off by 5% or more, since it has few of the long waves on which they rest.", "The sums over the modes are given whether or not the crystal survives to each temperature, and leave out anharmonicity, thermal expansion and the electrons' part.", "The sums also lack the part of the 4f electrons that are held in the core.", "The k-points can move a metal's low modes far: in our tests a denser mesh raised one by half in one metal, and made a large imaginary one real in another.", "An instability that the Fermi surface causes between the calculated wavevectors could be missed, as could a weak one to a uniform strain.", "The Debye temperature is that of a Debye spectrum with the same mean frequency, and can lie far from the usual one, which rests on the sound waves.", "The dispersion's lines are in the reciprocal axes of the conventional cell, and run from Γ up to the wave that doubles the primitive cell. A point with * is interpolated, which is least sure for the lowest branches, and can make a real mode imaginary. On a superlattice under 10 Å across, a low mode with * can be off by half or more, as one was in our test of HfVGe.", "Our tests of these vibrations against measurement had no crystal with a partly filled 4f shell in the core.", "The values leave out spin–orbit coupling.", "The remaining notes are on the crystal's structure and ground state.", "Ho is calculated as trivalent, with its 4f electrons held in the core, so their moment and levels are left out. Its PAW file is pslibrary's, regenerated with an added f projector that was set by agreement with VASP.", "The ground state's values with spin–orbit coupling are our DFT code's without it, plus the changes that VASP finds in r²SCAN, since our DFT code can't add it with our PAW files that hold 4f electrons in the core."], "caution": "The crystal's structure or ground state is in some doubt; see the notes after the results.", "values": {"has_imaginary_modes": false, "highest_frequency_cm-1": 187, "optical_frequencies_at_gamma_cm-1": [78, 79, 85, 85, 91, 91, 91, 91, 94, 94, 96, 96, 110, 120, 120, 134, 134, 152, 152, 161, 162, 162, 176, 176], "frequencies_at_zone_boundary_cm-1": {"A": [40, 74, 74, 74, 75, 75, 82, 82, 90, 90, 96, 96, 97, 97, 107, 111, 112, 129, 133, 143, 143, 154, 163, 163, 169, 169, 187], "L": [43, 51, 73, 74, 78, 81, 81, 83, 88, 89, 90, 91, 98, 98, 101, 110, 115, 120, 142, 148, 150, 154, 161, 164, 164, 168, 186], "M": [53, 53, 55, 57, 76, 77, 81, 89, 89, 90, 93, 94, 94, 100, 101, 104, 115, 119, 136, 142, 143, 151, 151, 162, 168, 172, 173]}, "dispersion_cm-1": {"(ζ, 0, 0)": {"ζ = 0": [0, 0, 0, 78, 79, 85, 85, 91, 91, 91, 91, 94, 94, 96, 96, 110, 120, 120, 134, 134, 152, 152, 161, 162, 162, 176, 176], "ζ = 1/4*": [29, 29, 51, 73, 75, 78, 80, 85, 91, 91, 92, 95, 97, 100, 101, 105, 118, 119, 135, 139, 147, 151, 157, 162, 164, 175, 175], "ζ = 1/2": [53, 53, 55, 57, 76, 77, 81, 89, 89, 90, 93, 94, 94, 100, 101, 104, 115, 119, 136, 142, 143, 151, 151, 162, 168, 172, 173]}, "(ζ, ζ, 0)": {"ζ = 0": [0, 0, 0, 78, 79, 85, 85, 91, 91, 91, 91, 94, 94, 96, 96, 110, 120, 120, 134, 134, 152, 152, 161, 162, 162, 176, 176], "ζ = 1/3*": [58, 60, 60, 62, 62, 63, 87, 93, 93, 93, 93, 95, 95, 98, 100, 108, 108, 120, 140, 140, 145, 145, 150, 166, 166, 172, 172], "ζ = 1/2": [53, 53, 55, 57, 76, 77, 81, 89, 89, 90, 93, 94, 94, 100, 101, 104, 115, 119, 136, 142, 143, 151, 151, 162, 168, 172, 173]}, "(0, 0, ζ)": {"ζ = 0": [0, 0, 0, 78, 79, 85, 85, 91, 91, 91, 91, 94, 94, 96, 96, 110, 120, 120, 134, 134, 152, 152, 161, 162, 162, 176, 176], "ζ = 1/4*": [47, 47, 59, 64, 76, 76, 91, 91, 93, 94, 95, 95, 97, 97, 100, 103, 103, 118, 148, 148, 149, 155, 155, 163, 163, 166, 184], "ζ = 1/2": [40, 74, 74, 74, 75, 75, 82, 82, 90, 90, 96, 96, 97, 97, 107, 111, 112, 129, 133, 143, 143, 154, 163, 163, 169, 169, 187]}}, "density_of_states": {"bin_width_cm-1": 10, "percent_of_modes": [0, 0, 0, 1, 3, 4, 4, 11, 11, 17, 7, 7, 1, 2, 9, 8, 10, 2, 3]}, "mean_frequency_cm-1": 110, "mean_frequency_by_element_cm-1": {"Ho": 100, "Pt": 93, "Sn": 137}, "debye_temperature_of_the_mean_frequency_K": 211, "widest_gap_cm-1": 0, "zero_point_energy_meV_per_atom": 20.5, "vibrational_free_energy_meV_per_atom": {"50 K": 19, "100 K": 13, "200 K": -14, "298 K": -53, "600 K": -217, "1000 K": -494}, "vibrational_entropy_J_per_K_mol_atoms": {"50 K": 6.4, "100 K": 17.8, "200 K": 33.2, "298 K": 42.7, "600 K": 59.9, "1000 K": 72.6}, "isochoric_heat_capacity_J_per_K_mol_atoms": {"50 K": 12.1, "100 K": 20.1, "200 K": 23.6, "298 K": 24.3, "600 K": 24.8, "1000 K": 24.9}, "isochoric_specific_heat_at_298_K_J_per_g_K": 0.152, "mean_on_site_force_constant_N_per_m": {"Ho": 104, "Pt": 113, "Sn": 141}, "rms_displacement_along_one_axis_at_298_K_Å": {"Ho": 0.079, "Pt": 0.08, "Sn": 0.072}, "rms_displacement_along_one_axis_at_0_K_Å": {"Ho": 0.034, "Pt": 0.033, "Sn": 0.034}, "rms_displacement_by_axis_at_298_K_Å": {"Ho": {"c": 0.078, "perpendicular to c": 0.079}, "Pt": {"c": 0.09, "perpendicular to c": 0.075}, "Sn": {"c": 0.074, "perpendicular to c": 0.072}}}, "structure": {"cell": {"a": 7.451, "c": 3.988}, "sites": [["Ho", "3f", 0.4052, 0, 0], ["Pt", "1a", 0, 0, 0], ["Pt", "2d", "1/3", "2/3", 0.5], ["Sn", "3g", 0.7407, 0, 0.5]], "relaxed_in": "r²SCAN", "starting_structure": "a measured one from the Crystallography Open Database"}, "ground_state": {"method": "r²SCAN", "program": "our DFT code", "energy_above_hull_meV_per_atom": 0, "magnetic_order_without_4f_moments": "none"}, "notes_on_the_results": {"notes": ["The zone's boundary is listed only where a wave doubles the cell. The softest mode there has 79% of its kinetic energy on Pt and 21% on Ho. Pt moves furthest.", "The spectrum has no gap wider than 6 cm⁻¹.", "The remaining notes are on the crystal's structure and ground state.", "Learned potentials relaxed some other structures of this formula and put them higher, and DFT didn't calculate them, so one may still be lower."]}, "run_times": {"this_property": ["Our DFT code, r²SCAN single point (9 atoms, 432 k-points): 27 s on 4 vCPUs (Intel Xeon).", "Our DFT code, r²SCAN single point, 29 runs: from 32 s (9 atoms, 432 k-points) to 1.8 min (18 atoms, 216 k-points) on 16 vCPUs, summing to 34 min.", "phonopy, phonon spectrum and thermal properties from given force constants (9 atoms): 1 s on 4 vCPUs (Intel Xeon).", "phonopy, phonon density of states from given force constants (9 atoms): 1 s on 4 vCPUs (Intel Xeon).", "phonopy, phonon dispersion from given force constants (9 atoms): 1 s on 4 vCPUs (Intel Xeon).", "Together these used 9.1 vCPU-hours."]}}